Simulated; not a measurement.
{"material": "amorphous Si₅₃Al₄₀Zr₇ oxide", "family": "silicate glasses and oxynitrides", "design": {"base": "Si", "second": "Al", "second_percent": 40, "third": "Zr", "third_percent": 7, "fourth": null, "fourth_percent": 0, "nitrogen": 0}, "nominal_atomic_percent": {"Al": 14.29, "O": 64.29, "Si": 18.93, "Zr": 2.5}, "method": "One cell of this glass, which learned potentials quenched from the melt and DFT then relaxed. One cell's values scatter about the glass's. Springs kept the hot anions from pairing. So fast a quench leaves more disorder than a real glass has, and the composition may really crystallise or unmix. VASP then calculated the cells in r²SCAN+rVV10 at one k-point, without spin. A cell counts as relaxed if no force is over 0.15 eV/Å. A learned potential proposes how the ions follow a strain or a field, and directions in which it slides are pinned. That can leave one cell's modulus a fifth too high. The moduli are Voigt's averages, an upper bound. Neighbours are counted within 1.32 times the cation's usual distance to its three nearest anions, and their means are over the cations. The mean bond length averages each kind of bond's median. The formation energy is from the elements' crystals and molecules, whose runs had their own cutoff and k-meshes, with no correction. The electrons' responses are plain r²SCAN's. The spectrum is of independent electrons on a finer mesh, with the empty bands raised by HSE06's shift. Tauc's line is fitted where α is 30,000 to 200,000 per cm, and no gap is given where it ends well below the cells' lowest transitions. The index is at 633 nm, from ε∞ in a finite field, with that spectrum's dispersion.", "check_against_measurements": {"summary": "Against measurements on dense films and bulk glasses of oxides and oxynitrides, this method's mean error, and its root-mean-square error in a change, were: density 1% low and 5% (45 cases); Young's modulus 18% low and 21% (29 cases); index 1% high and 3% (34 cases); dielectric constant κ 3% low and 37% (76 cases); Tauc gap 13% low and 23% (31 cases, and 1 with no value). Over amorphous materials of all sorts, they were 1% high and 2% for 50 bond lengths, and 1% high and 13% for 53 coordination numbers. No formation energy or thermal conductivity was compared.", "properties": {"density": {"bar": "met", "least_change_taken_as_resolved": "12%"}, "Young's modulus": {"bar": "missed, with an error in a change of 21% (23% among films), against a bar of 11% and 64% for predicting no change", "least_change_taken_as_resolved": "26%"}, "refractive index": {"bar": "missed, with an error in a change of 4.1% among films, against a bar of 3.5% and 19% for predicting no change", "least_change_taken_as_resolved": "7%"}, "dielectric constant κ": {"bar": "missed, with an error in a change of 37% (45% among films), against a bar of 15% and 90% for predicting no change", "least_change_taken_as_resolved": "57%"}, "Tauc gap": {"bar": "missed, with an error in a change of 23%, against a bar of 9% and 39% for predicting no change", "least_change_taken_as_resolved": "26%"}, "mean bond length": {"bar": "missed, with an error in a change of 2.7% among films, against a bar of 2% and 22% for predicting no change", "least_change_taken_as_resolved": "4%"}, "mean coordination number": {"bar": "missed, with an error in a change of 13% (15% among films), against a bar of 10% and 69% for predicting no change", "least_change_taken_as_resolved": "17%"}}}, "atoms_in_the_cell": {"Al": 14, "O": 63, "Si": 18, "Zr": 3}, "density_g_per_cm3": 2.837, "youngs_modulus_gpa": 93.169, "mean_coordination": 4.343, "mean_bond_length_angstrom": 1.758, "formation_energy_ev_per_atom": -3.089, "bulk_modulus_gpa": 62.447, "shear_modulus_gpa": 37.228, "failures": [], "structure_from_the_learned_potential": {"cubic_cell_side_angstrom": 10.86, "positions_angstrom": {"Al": [[6.769, 0.637, 1.0], [10.173, 9.402, 5.331], [4.8, 1.91, 7.217], [3.46, 7.095, 1.623], [1.722, 5.61, 10.811], [7.654, 1.997, 7.261], [6.785, 5.967, 3.336], [4.879, 7.938, 9.837], [10.725, 7.152, 3.648], [9.491, 4.731, 3.769], [9.764, 2.736, 8.753], [2.003, 8.189, 9.728], [7.625, 3.405, 10.401], [0.461, 5.711, 7.978]], "O": [[10.276, 3.822, 4.96], [6.935, 2.445, 0.879], [3.823, 9.173, 10.491], [9.367, 6.355, 4.528], [2.869, 5.286, 1.591], [10.477, 10.297, 6.798], [10.189, 7.843, 2.197], [7.929, 0.298, 7.342], [7.531, 10.702, 10.565], [8.926, 9.279, 8.821], [1.57, 10.336, 3.89], [0.599, 5.547, 3.289], [6.72, 10.648, 4.979], [7.732, 6.868, 2.256], [4.272, 9.815, 4.79], [9.287, 10.288, 4.089], [0.284, 1.454, 4.944], [2.19, 7.317, 0.417], [0.7, 4.411, 0.659], [1.054, 1.672, 2.356], [2.86, 1.663, 4.159], [5.862, 8.575, 6.449], [2.597, 4.316, 9.705], [8.436, 1.86, 4.621], [4.92, 0.211, 6.973], [0.561, 8.255, 4.756], [8.893, 8.403, 5.963], [4.928, 6.683, 0.394], [0.269, 3.909, 8.29], [3.476, 7.442, 8.735], [2.541, 10.719, 1.262], [7.656, 4.528, 3.99], [2.864, 4.281, 4.106], [6.219, 2.666, 6.716], [5.17, 0.051, 1.191], [1.631, 1.45, 8.157], [10.106, 0.828, 8.865], [7.375, 0.831, 2.692], [2.173, 5.492, 7.254], [5.766, 6.776, 4.452], [7.402, 6.33, 6.444], [4.793, 6.194, 6.871], [9.305, 3.949, 2.182], [8.483, 8.376, 0.29], [0.883, 1.187, 10.624], [9.538, 5.979, 0.505], [2.797, 6.873, 3.371], [3.078, 2.298, 0.569], [5.923, 4.888, 2.154], [3.88, 8.731, 2.201], [9.429, 3.442, 10.485], [4.021, 2.51, 8.807], [5.17, 2.852, 3.939], [0.985, 6.617, 9.37], [9.975, 6.193, 7.093], [4.91, 4.017, 10.812], [9.402, 2.425, 6.911], [3.566, 2.903, 6.248], [7.107, 5.067, 10.589], [2.814, 7.853, 6.18], [1.273, 9.741, 9.28], [6.447, 8.456, 9.489], [7.925, 2.684, 8.853]], "Si": [[3.933, 9.932, 1.089], [8.91, 6.835, 6.099], [5.761, 5.245, 0.561], [1.405, 1.048, 3.835], [9.291, 10.507, 7.853], [3.682, 2.961, 4.57], [1.875, 1.291, 1.014], [3.302, 6.746, 7.204], [5.974, 7.002, 6.038], [2.207, 5.355, 3.101], [7.974, 0.291, 4.13], [3.679, 3.218, 10.273], [7.787, 9.214, 9.984], [9.991, 4.459, 0.792], [8.97, 7.277, 1.318], [0.86, 0.428, 9.184], [5.468, 10.046, 5.848], [9.873, 2.358, 5.352]], "Zr": [[2.209, 3.323, 7.849], [2.71, 8.758, 4.359], [6.89, 2.988, 2.976]]}}, "structure_relaxed_by_dft": {"cubic_cell_side_angstrom": 10.821, "positions_angstrom": {"Al": [[6.751, 0.641, 0.982], [10.161, 9.377, 5.299], [4.784, 1.905, 7.206], [3.455, 7.06, 1.631], [1.72, 5.584, 10.777], [7.62, 1.987, 7.23], [6.765, 5.949, 3.328], [4.855, 7.908, 9.798], [10.699, 7.119, 3.637], [9.456, 4.716, 3.761], [9.726, 2.722, 8.729], [2.0, 8.16, 9.715], [7.59, 3.404, 10.354], [0.445, 5.692, 7.962]], "O": [[10.248, 3.823, 4.959], [6.905, 2.444, 0.863], [3.798, 9.139, 10.46], [9.331, 6.341, 4.511], [2.873, 5.251, 1.583], [10.466, 10.265, 6.767], [10.177, 7.822, 2.186], [7.905, 0.288, 7.291], [7.487, 10.67, 10.487], [8.906, 9.222, 8.77], [1.521, 10.283, 3.875], [0.578, 5.508, 3.261], [6.699, 10.603, 4.947], [7.716, 6.846, 2.247], [4.249, 9.802, 4.771], [9.279, 10.26, 4.059], [0.303, 1.463, 4.957], [2.174, 7.288, 0.442], [0.711, 4.37, 0.665], [1.02, 1.68, 2.355], [2.862, 1.629, 4.122], [5.829, 8.54, 6.433], [2.589, 4.307, 9.666], [8.412, 1.86, 4.604], [4.918, 0.207, 6.972], [0.567, 8.196, 4.765], [8.857, 8.4, 5.929], [4.913, 6.674, 0.4], [0.258, 3.898, 8.27], [3.461, 7.401, 8.712], [2.522, 10.694, 1.271], [7.628, 4.518, 3.99], [2.838, 4.248, 4.101], [6.194, 2.666, 6.673], [5.156, 0.052, 1.198], [1.619, 1.438, 8.106], [10.058, 0.814, 8.839], [7.37, 0.827, 2.662], [2.146, 5.473, 7.219], [5.731, 6.76, 4.428], [7.369, 6.313, 6.427], [4.766, 6.145, 6.842], [9.257, 3.935, 2.175], [8.451, 8.363, 0.292], [0.884, 1.208, 10.575], [9.524, 5.962, 0.495], [2.771, 6.834, 3.366], [3.076, 2.309, 0.594], [5.904, 4.876, 2.147], [3.858, 8.7, 2.21], [9.395, 3.425, 10.445], [4.002, 2.485, 8.781], [5.159, 2.834, 3.92], [0.986, 6.592, 9.349], [9.93, 6.196, 7.083], [4.916, 4.017, 10.741], [9.37, 2.417, 6.899], [3.551, 2.876, 6.224], [7.107, 5.074, 10.553], [2.814, 7.836, 6.164], [1.274, 9.702, 9.251], [6.424, 8.406, 9.431], [7.883, 2.668, 8.82]], "Si": [[3.911, 9.903, 1.097], [8.872, 6.829, 6.077], [5.753, 5.24, 0.556], [1.389, 1.04, 3.824], [9.264, 10.46, 7.811], [3.671, 2.93, 4.552], [1.858, 1.307, 1.017], [3.282, 6.714, 7.181], [5.938, 6.972, 6.017], [2.19, 5.312, 3.086], [7.955, 0.291, 4.105], [3.673, 3.211, 10.238], [7.758, 9.177, 9.926], [9.962, 4.436, 0.789], [8.954, 7.261, 1.308], [0.855, 0.424, 9.146], [5.45, 10.014, 5.83], [9.844, 2.358, 5.346]], "Zr": [[2.191, 3.309, 7.807], [2.699, 8.728, 4.34], [6.877, 2.975, 2.958]]}}, "run_times": ["melt and quench on the learned potential PET-MAD-S 1.6 (with VASP's single points, to correct its pressure), 6 runs (98 to 101 atoms): 3,912 to 7,544 s each on 4 vCPUs (AMD EPYC, Intel Xeon).", "r²SCAN+rVV10 relaxation in VASP, 6 runs (98 to 101 atoms): 242 to 711 s each on 16 vCPUs (AMD EPYC, Intel Xeon).", "r²SCAN response to a field in VASP, 4 runs (98 to 101 atoms): 1,138 to 1,677 s each on 16 vCPUs (AMD EPYC).", "r²SCAN+rVV10 force constants in VASP, 4 runs (98 to 101 atoms): 432 to 666 s each on 16 vCPUs (AMD EPYC, Intel Xeon).", "r²SCAN+rVV10 elastic constants in VASP, 6 runs (98 to 101 atoms): 677 to 1,102 s each on 16 vCPUs (AMD EPYC, Intel Xeon).", "HSE06 levels in VASP, 4 runs (98 to 101 atoms): 139 to 160 s each on 16 vCPUs (AMD EPYC).", "r²SCAN optical spectrum in VASP, 4 runs (98 to 101 atoms): 540 to 703 s each on 16 vCPUs (AMD EPYC).", "r²SCAN response to a field in VASP (again, by damped steps, as the Born charges had missed their sum rule) (98 atoms): 1,659 s on 16 vCPUs (AMD EPYC)."]}